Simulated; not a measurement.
{"formula": "TiIrO4", "space_group": "Pc", "property": "Mössbauer parameters", "of": {"nucleus": "193Ir"}, "method": {"name": "r²SCAN", "program": "dft", "known_error": "These runs use the DFT code's usual PAW data, as the ground state did."}, "notes": ["The hyperfine field rests on the calculated magnetic order, leaves out its orbital and dipolar parts, which can be as large, and isn't given as a value. It has hardly been tested at this nucleus, and may be several times off.", "Spin–orbit coupling is left out, which can move the gradients at and beside Ir. In our tests it moved some heavy elements' by next to nothing, and Bi's in Bi₂Se₃ by over half.", "The gradients are those of the magnetic state, whose order, uneven filling of the orbitals or slight distortion can give a site a gradient or an asymmetry that the structure's symmetry forbids.", "The gradient at Ir depends on how its open d shell is filled, which spin–orbit coupling, left out here, can change. In our tests on four salts of Fe with nearly degenerate d orbitals, the splittings were mostly 1.6 to 3 times too large.", "Where the asymmetry is near 1, the signs and Vzz's axis say little.", "A range runs over a site's atoms, which the magnetic state makes differ.", "The remaining notes are on the crystal's structure and ground state.", "The magnetic orders were compared without spin–orbit coupling, which is strong on Ir, and can change which is lowest.", "r²SCAN can choose the wrong magnetic order, or give one to a crystal that really has none."], "caution": "The crystal's structure or ground state is in some doubt; see the notes after the results.", "values": {"sites": {"Ir1": {"isomer_shift_mm_per_s": {"from": -1.13, "to": -1.08}, "quadrupole_splitting_mm_per_s": {"from": 2.68, "to": 3.1}, "Vzz_1e21_V_per_m2": {"from": 15.5, "to": 18.1}, "asymmetry": {"from": 0.84, "to": 0.86}, "contact_hyperfine_field_T": null}, "Ir2": {"isomer_shift_mm_per_s": -1.05, "quadrupole_splitting_mm_per_s": {"from": -2.22, "to": -1.96}, "Vzz_1e21_V_per_m2": {"from": -14.3, "to": -12.6}, "asymmetry": {"from": 0.16, "to": 0.23}, "Vzz_axis": "at 89° to its shortest bond (to O)", "contact_hyperfine_field_T": null}}, "mean_isomer_shift_mm_per_s": -1.08}, "structure": {"cell": {"a": 5.492, "b": 9.224, "c": 5.503, "beta": 114.04}, "sites": [["Ti", "2a", 0, 0.1213, 0], ["Ti", "2a", 0.4773, 0.3708, 0.9505], ["Ir", "2a", 0.4986, 0.1271, 0.4768], ["Ir", "2a", 0.9937, 0.3777, 0.489], ["O", "2a", 0.1372, 0.2279, 0.3287], ["O", "2a", 0.1508, 0.2734, 0.8436], ["O", "2a", 0.3421, 0.0236, 0.1188], ["O", "2a", 0.3526, 0.4781, 0.635], ["O", "2a", 0.6418, 0.2778, 0.3243], ["O", "2a", 0.6551, 0.2225, 0.8342], ["O", "2a", 0.8366, 0.4731, 0.1329], ["O", "2a", 0.8519, 0.0282, 0.6423]], "relaxed_in": "r²SCAN", "starting_structure": "a calculated one from the Alexandria database"}, "ground_state": {"method": "r²SCAN", "program": "dft", "energy_above_hull_meV_per_atom": 67, "magnetic_order": "antiferromagnetic", "kind_of_order_is_decided_in_this_method": false}, "notes_on_the_results": {"notes": ["The parameters are for atoms at rest. Velocities are for the γ ray of 73 keV. The splitting has the sign of eQVzz, for the ground level's tabulated quadrupole moment Q of +751 mb (Stone, IAEA, INDC(NDS)-0833, 2021). A site's number counts its element's sites in the structure's order.", "At Ir1 the calculation gives a contact hyperfine field of size 13.1 to 21.7 T.", "At Ir2 the calculation gives a contact hyperfine field of size 23.8 to 33.6 T.", "By Löwdin's projections in the DFT code, Ir1's d orbitals hold 6.99 electrons, and dxy + dx²−y² − (dxz + dyz)/2 − dz² is +0.01, with z along the axis of Vzz; Ir2's d orbitals hold 6.99 electrons, and dxy + dx²−y² − (dxz + dyz)/2 − dz² is −0.18, with z along the axis of Vzz. These counts move charge from anions to cations, so they compare only between sites with like neighbours, and to about 0.03 electron. A positive imbalance makes Vzz more positive, but uneven p orbitals, which aren't counted, often outweigh it.", "The isomer shift is against Ir metal, from the density at the nucleus by a straight line that is fitted to the measured shifts of 7 sites. So few sites make the known error itself unsure, and five of them are complex ions, which we calculated in salts of our own choice.", "The remaining notes are on the crystal's structure and ground state.", "The crystal's relaxation began in space group I4_1md with 12 atoms in the primitive cell, and didn't keep that symmetry.", "Against the structure on which the magnetic orders were first compared, the lowest one's relaxation shifts atoms by up to 0.14 Å.", "Without a U, the gap in r²SCAN of a compound with moments on an open d shell can be several times too narrow.", "We don't give the band gap with spin–orbit coupling, which is in doubt."]}, "run_times": {"this_property": ["r²SCAN single point with electric field gradients (48 atoms, 192 k-points, spin-polarised): 9.8 min on 16 vCPUs (Intel Xeon).", "r²SCAN single point (48 atoms, 192 k-points, spin-polarised): 21 min on 16 vCPUs (AMD EPYC).", "Together these used 8.3 vCPU-hours."]}}